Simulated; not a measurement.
{"formula": "Sr9H14O2", "space_group": "P-3", "property": "refractive index and optical absorption", "method": {"name": "r²SCAN by independent particles, moved to HSE06's gap, without excitons, local fields, phonons or spin–orbit coupling", "program": "dft", "known_error": "In our tests on 54 crystals with direct gaps over 1.2 eV, it missed the refractive index measured below the gap by 3% on average, while Abbe numbers were about a quarter too high, and absorption near the edge was often only half the measured."}, "notes": ["The onsets share the error of HSE06's gap. In our tests on 150 semiconductors to which it gave 1 to 4 eV, HSE06 missed the measured gap by 0.3 eV on average, and was up to about 1 eV too narrow in ionic ones.", "The remaining notes are on the crystal's structure and ground state.", "The gap in r²SCAN is typically 20 to 30% too narrow, by our tests."], "values": {"refractive_index_at_long_wavelengths": 1.75, "electronic_permittivity": 3.07, "refractive_index_at_589_nm": 1.81, "birefringence_at_long_wavelengths": 0.006, "birefringence_at_589_nm": 0.005, "abbe_number": 19, "onset_of_direct_absorption_at_1_per_μm_eV": 3.94, "onset_above_band_gap_eV": 0.15, "onset_of_direct_absorption_at_10_per_μm_eV": 4.47, "direct_absorption_at_589_nm_per_μm": 0, "efficiency_of_an_ideal_solar_cell_0.5_μm_thick_by_direct_absorption_percent": 0.1}, "structure": {"cell": {"a": 7.24, "c": 10.14}, "sites": [["Sr", "1a", 0, 0, 0], ["Sr", "2d", "1/3", "2/3", 0.0276], ["Sr", "6g", 0.0463, 0.3491, 0.3374], ["O", "2d", "1/3", "2/3", 0.2565], ["H", "2c", 0, 0, 0.2532], ["H", "6g", 0.0339, 0.6825, 0.9097], ["H", "6g", 0.0513, 0.3699, 0.5894]], "relaxed_in": "r²SCAN", "starting_structure": "a calculated one from the Alexandria database"}, "ground_state": {"method": "r²SCAN", "program": "dft", "energy_above_hull_meV_per_atom": 45, "magnetic_order": "none"}, "notes_on_the_results": {"notes": ["Every transition is moved up by 0.67 eV, which makes the least direct gap 3.92 eV, as in HSE06. The band gap in HSE06 is 3.79 eV, and without phonons nothing is absorbed between the two.", "The transition across r²SCAN's least direct gap, at M, is weak: its Kane energy 2|p|²/m is 0.45 eV, as a mean over polarisations (0.55 across c and 0.24 along c). The first transition at that point whose mean Kane energy is 1 eV or more lies 0.68 eV higher.", "The polarisations' onsets lie close together: their spread, from where one reaches 1 per μm to where all do, is 0.03 eV.", "Up to 11 eV, the mean ε₂, smoothed by 0.1 eV, has peaks of 2.9 at 6.0 eV, 3.0 at 7.3 eV and 2.8 at 9.1 eV."]}, "run_times": {"this_property": ["HSE06 single point with band energies (25 atoms, 18 k-points, bands at 2 k-points): 31 s on 16 vCPUs (Intel Xeon).", "r²SCAN single point with independent-particle optics (25 atoms, 36 k-points, 194 bands, k·p interpolation between the k-points): 74 s on 4 vCPUs (Intel Xeon).", "r²SCAN single point with independent-particle optics (25 atoms, 36 k-points, 1 k-point for the optics, 89 empty bands): 39 s on 4 vCPUs (Intel Xeon).", "Together these used 16 vCPU-minutes."]}}